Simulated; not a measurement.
{"series": "Binding of SO₄²⁻, to give Ce(IV) with n × sulfate, at a net charge of +4 − 2n", "what_changes": "the number of ligands, n", "about": "These values are gathered from the members' own records, and the series may have further members that aren't given here. A pair of members is compared in the methods that have both. The methods disagree on it if two put it in opposite orders, each by more than any stated margin, and it's otherwise too close to tell if one is within that margin. Signs are counted likewise. A percentage is null where the mean size is within the margin. Agreement between methods doesn't show that they're right.", "quantities": [{"quantity": "log₁₀ K of binding, with 12 outer waters", "methods_and_checks": ["Single points in def2-TZVPD and SMD water, with any CCSD(T) in a local approximation (DLPNO) and near its basis limit, on B3LYP-D4's structures and vibrations of the lowest forms that a learned potential proposed, at 25 °C. Any CCSD(T) has ωB97M-V's outer waters. All methods share their arrangements, which scatter by about 6 kJ/mol a solute, so small differences between members may be chance. Against 553 binding constants that were measured, or follow from measured constants, ωB97M-V's values with 12 outer waters were 2.5 powers of ten off on average (50% of their mean size), with a mean error of +1.8. The other methods' average misses were: PBE0-D3(BJ) 3.3, r²SCAN-D4 2.9, CCSD(T) 2.5 (on 131). Between like-charged cases that differ only in the ion or the ligand, the 2741 changes were off by 67% of their measured mean size, and 92% of the 1754 of a power of ten or more had the right sign. Within one oxidation state, the 2708 changes were off by 67% of their measured mean size, and 92% of the 1736 of a power of ten or more had the right sign. The check of ωB97M-V, whose marks were 2 powers of ten, 50% and 85%, was missed."], "members": [{"member": "n = 1", "note": "[Ce(H₂O)₉]⁴⁺ + SO₄²⁻ ⇌ [Ce(SO₄)(H₂O)₇]²⁺ + 2 H₂O.", "ωB97M-V": 5.7, "PBE0-D3(BJ)": 9.9, "r²SCAN-D4": 8.8}, {"member": "n = 2", "note": "[Ce(SO₄)(H₂O)₇]²⁺ + SO₄²⁻ ⇌ [Ce(SO₄)₂(H₂O)₅] + 2 H₂O.", "ωB97M-V": 7.0, "PBE0-D3(BJ)": 10.1, "r²SCAN-D4": 9.1}], "agreement": {"margin": 0.5, "all methods": {"on_each_member's_sign": {"agree": 2, "disagree": 0}, "on_each_pair's_order": {"agree": 0, "disagree": 0, "too_close_to_tell": 1}}, "PBE0-D3(BJ) against ωB97M-V": {"on_each_member's_sign": {"agree": 2, "disagree": 0}, "on_each_pair's_order": {"agree": 0, "disagree": 0, "too_close_to_tell": 1}, "mean_difference": 3.65, "mean_absolute_difference_as_percent_of_the_mean_size": 57.5, "mean_absolute_difference_in_changes_between_members_as_percent_of_their_mean_size": 84.6}, "r²SCAN-D4 against ωB97M-V": {"on_each_member's_sign": {"agree": 2, "disagree": 0}, "on_each_pair's_order": {"agree": 0, "disagree": 0, "too_close_to_tell": 1}, "mean_difference": 2.6, "mean_absolute_difference_as_percent_of_the_mean_size": 40.9, "mean_absolute_difference_in_changes_between_members_as_percent_of_their_mean_size": 76.9}}}, {"quantity": "log₁₀ K of binding, with no outer waters", "methods_and_checks": ["Single points in def2-TZVPD and SMD water, with any CCSD(T) in a local approximation (DLPNO) and near its basis limit, on B3LYP-D4's structures and vibrations of the lowest forms that a learned potential proposed, at 25 °C. Each species' form was chosen by ωB97M-V, allowing for outer waters, and so needn't be its lowest without them, or in another method. Against 553 binding constants that were measured, or follow from measured constants, ωB97M-V's values with no outer waters were 9.3 powers of ten off on average (185% of their mean size), with a mean error of +9.3. The other methods' average misses were: PBE0-D3(BJ) 10.0, r²SCAN-D4 10.1, LC-ωPBE-D3(BJ) 10.4, CCSD(T) 9.1 (on 188). Between like-charged cases that differ only in the ion or the ligand, the 2741 changes were off by 121% of their measured mean size, and 93% of the 1754 of a power of ten or more had the right sign. Within one oxidation state, the 2708 changes were off by 120% of their measured mean size, and 93% of the 1736 of a power of ten or more had the right sign. The check of ωB97M-V, whose marks were 2 powers of ten, 50% and 85%, was missed."], "members": [{"member": "n = 1", "note": "[Ce(H₂O)₉]⁴⁺ + SO₄²⁻ ⇌ [Ce(SO₄)(H₂O)₇]²⁺ + 2 H₂O.", "ωB97M-V": 21.2, "PBE0-D3(BJ)": 22.8, "r²SCAN-D4": 23.9, "LC-ωPBE-D3(BJ)": 22.2}, {"member": "n = 2", "note": "[Ce(SO₄)(H₂O)₇]²⁺ + SO₄²⁻ ⇌ [Ce(SO₄)₂(H₂O)₅] + 2 H₂O.", "ωB97M-V": 16.7, "PBE0-D3(BJ)": 18.0, "r²SCAN-D4": 18.6, "LC-ωPBE-D3(BJ)": 17.5}], "agreement": {"margin": 0.5, "all methods": {"on_each_member's_sign": {"agree": 2, "disagree": 0}, "on_each_pair's_order": {"agree": 1, "disagree": 0}}, "PBE0-D3(BJ) against ωB97M-V": {"on_each_member's_sign": {"agree": 2, "disagree": 0}, "on_each_pair's_order": {"agree": 1, "disagree": 0}, "mean_difference": 1.45, "mean_absolute_difference_as_percent_of_the_mean_size": 7.7, "mean_absolute_difference_in_changes_between_members_as_percent_of_their_mean_size": 6.7}, "r²SCAN-D4 against ωB97M-V": {"on_each_member's_sign": {"agree": 2, "disagree": 0}, "on_each_pair's_order": {"agree": 1, "disagree": 0}, "mean_difference": 2.3, "mean_absolute_difference_as_percent_of_the_mean_size": 12.1, "mean_absolute_difference_in_changes_between_members_as_percent_of_their_mean_size": 17.8}, "LC-ωPBE-D3(BJ) against ωB97M-V": {"on_each_member's_sign": {"agree": 2, "disagree": 0}, "on_each_pair's_order": {"agree": 1, "disagree": 0}, "mean_difference": 0.9, "mean_absolute_difference_as_percent_of_the_mean_size": 4.7, "mean_absolute_difference_in_changes_between_members_as_percent_of_their_mean_size": 4.4}}}, {"quantity": "the product's shortest bond from the centre to that ligand, in Å", "methods_and_checks": ["B3LYP-D4 in C-PCM water, with no outer waters. Each species' form was chosen by ωB97M-V, allowing for outer waters, and so needn't be its lowest without them, or in another method."], "members": [{"member": "n = 1", "note": "In [Ce(SO₄)(H₂O)₇]²⁺.", "B3LYP-D4": 2.323}, {"member": "n = 2", "note": "In [Ce(SO₄)₂(H₂O)₅].", "B3LYP-D4": 2.346}]}]}